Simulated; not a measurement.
{"material": "amorphous SiO₂/largely crystalline HfO₂ with an oxide layer of 50% La and 50% W, at 10.9×10¹⁴ cations/cm²", "family": "thinner and thicker dipole layers between amorphous silica and largely crystalline hafnia", "design": {"dopant": "W", "codopant": "La", "share": 50, "cations": 12}, "added_cations_1e14_per_cm2": {"La": 5.44, "W": 5.44}, "method": "Learned potentials made this structure. NEP89 quenched the two films, and PET-MAD relaxed them, and then, with every mass set to 25 u, melted the middle of the stack at 5000 K, held it at 3200 K for 4.5 ps, cooled it to 1400 K in 9 ps and then to 100 K, and relaxed it. r²SCAN at 500 eV (PAW, Γ point, dipole correction) then relaxed it for up to 12 steps, towards 0.12 eV/Å. Atoms tagged 0 stayed where the potentials put them, and those tagged 2 moved as one body. The undoped stacks' and crystalline oxides' values were calculated beforehand in the DFT code, with the same PAW files. A threshold shift is the vacuum step of a blank, which is the same stack with a layer of HfO₂, less this stack's. The blank's layer has as many cations as this one. What HSE06 adds to the blank is taken from a blank with eight. No cell was tested for whether bonds still join the silica to the hafnia.", "check_against_measurements": "At this dose the method failed its check. With La, Al and Y, mean shifts from the blank were 0.37 V off, where predicting no shift gives 0.29, though the three came out in the measured order. From the stack with no layer, which wasn't the check's zero, they were 0.20 V off. The measured values were interpolated or scaled from other doses, and the other elements and quantities are unchecked at this one. Measured with La alone, in other stacks: −55 mV for each 10¹⁴/cm² (Suarez-Segovia et al., IEEE Electron Device Letters), and −0.35 V from a cap of unknown dose (Sato et al., VLSI Symposium 2008). No measured shift was compared for W.", "limits": "There is no silicon channel, gate metal or fixed charge, and the layer was put at the interface by hand. The potentials have no explicit long-range electrostatics. PET-MAD's energies favour large dipoles more than r²SCAN's do, so it probably exaggerates differences between layers. The slab's free faces can set its gap. The melt's height is fixed by an assumed volume for each oxide, which the added thickness mostly repeats.", "note": "This is one small glass. Its step scatters from glass to glass by 0.6 to 1.2 V, depending on the layer, so only the mean of many is a prediction. A state's shares are as the DFT code divides it among the atoms, and another division would give other shares.", "zero_of_the_shifts": "The blank only adds HfO₂ to HfO₂, which should shift nothing, yet its vacuum step lies 0.41 ± 0.05 V from that of the stack with no layer, for an unknown cause. So the zero of these shifts is unsure by about that much, and those from the blank were mostly more negative than the measured ones.", "threshold_shift_of_all_cells_V": {"mean": -0.725, "standard_error": 0.071, "cells": 125, "mean_from_the_stack_with_no_layer": -0.318}, "r2SCAN": {"vacuum_step_hafnia_less_silica_eV": -1.323, "slab_gap_eV": 2.945, "highest_filled_state_shares": {"Si": 0.0, "O": 0.94, "Hf": 0.01, "La": 0.04, "W": 0.01}, "lowest_empty_state_shares": {"Si": 0.04, "O": 0.4, "Hf": 0.0, "La": 0.02, "W": 0.55}, "threshold_shift_V": -0.041, "largest_force_left_eV_per_angstrom": 0.131, "dopants": {"La": {"effective_coordination_number": 6.4, "oxygen_bond_angstrom": 2.471, "share_of_its_oxygens_on_Si": 0.34, "share_of_its_oxygens_on_Hf": 0.23}, "W": {"effective_coordination_number": 4.29, "oxygen_bond_angstrom": 1.817, "share_of_its_oxygens_on_Si": 0.2, "share_of_its_oxygens_on_Hf": 0.2}}, "Si_O_Si_bridges": 42, "oxygens_on_one_Si": 12, "O_O_bonds": 0}, "structure_from_the_learned_potentials": {"cell_angstrom": [10.5, 10.5, 32.0], "elements": "Si O O O O Si Si O O O Si O Si O O Si Si O Si Si O O O O O O O Si O O Si O O O O O O O Si O Si Si O O Si O Si O O O O Si O O O O Si O O O Si O O Si O O Si O O Si Si Si O O O O Hf O O Hf Hf O O O O O Hf O O O O O Hf O O O Hf O O O O O O Hf O O Hf Hf Hf O O O O O Hf O O Hf Hf Hf O O Hf O O Hf O O O O Hf Hf O O Hf O Hf O Hf Hf O Hf Hf O O La O O W O O O La O W O O O W La O W O O O O O O W O O La La O O W O O O O La O O", "tags": "111110100100100011010101010011010011110010011010100100100001111001011011112111211211121112121122212211112122121221111112222221212122112222122222111111111111111111111111111111111111111", "positions_angstrom": [[0.638, 5.26, 11.28], [6.25, 9.448, 11.857], [1.708, 8.196, 11.001], [8.552, 9.594, 12.699], [9.257, 5.743, 14.185], [1.683, 9.349, 5.92], [9.144, 6.945, 9.612], [3.358, 4.165, 8.515], [4.925, 0.256, 5.677], [8.309, 8.121, 10.4], [9.61, 0.079, 6.104], [5.833, 0.377, 8.144], [3.432, 2.327, 11.493], [0.012, 7.313, 8.796], [5.95, 8.423, 5.348], [5.747, 9.278, 8.414], [8.452, 1.769, 9.995], [1.873, 2.262, 11.922], [7.364, 8.308, 6.192], [5.213, 1.577, 13.892], [2.105, 6.207, 7.763], [9.64, 5.26, 16.668], [8.967, 1.576, 5.926], [9.78, 1.919, 13.082], [4.511, 8.769, 7.468], [5.281, 8.685, 9.805], [7.072, 8.589, 7.775], [4.584, 9.181, 5.874], [7.991, 0.204, 10.259], [3.495, 10.022, 11.26], [1.116, 0.447, 8.225], [3.892, 3.926, 11.817], [8.209, 4.13, 6.616], [3.106, 8.949, 5.196], [2.014, 8.076, 13.809], [1.835, 6.009, 12.18], [7.645, 2.812, 10.898], [4.517, 1.538, 12.399], [8.014, 2.541, 6.848], [8.266, 6.064, 8.516], [7.799, 9.447, 11.258], [0.682, 6.831, 7.391], [0.907, 7.991, 6.313], [0.872, 0.005, 12.113], [4.8, 9.023, 11.305], [1.533, 2.036, 8.21], [0.371, 1.563, 11.91], [8.243, 2.182, 8.42], [1.358, 4.904, 9.893], [2.145, 10.183, 7.231], [6.48, 2.259, 6.44], [1.877, 9.79, 11.064], [10.131, 0.107, 7.661], [10.202, 5.732, 6.735], [6.513, 0.647, 14.01], [7.892, 6.78, 6.023], [8.597, 5.654, 6.966], [3.987, 2.076, 7.25], [8.492, 9.428, 5.784], [9.688, 6.003, 10.869], [9.628, 2.245, 14.707], [3.466, 6.41, 10.121], [10.047, 1.802, 10.512], [5.31, 1.259, 6.881], [0.48, 10.253, 5.226], [3.583, 2.045, 9.918], [3.064, 2.584, 8.448], [1.394, 10.357, 9.662], [4.166, 7.729, 12.091], [2.675, 5.5, 9.083], [2.806, 7.109, 11.457], [8.532, 5.077, 15.504], [7.414, 7.624, 18.538], [5.527, 5.378, 21.079], [2.039, 9.237, 24.99], [3.983, 1.712, 18.167], [9.091, 2.004, 19.368], [3.597, 9.684, 19.338], [9.038, 9.237, 24.988], [3.759, 9.149, 21.418], [2.176, 1.438, 22.673], [3.789, 8.911, 26.802], [2.006, 0.031, 21.172], [3.756, 0.021, 23.137], [9.074, 5.499, 20.944], [2.035, 1.264, 24.788], [2.031, 6.622, 22.69], [3.861, 5.326, 23.107], [7.31, 7.891, 22.579], [5.538, 3.985, 24.988], [8.695, 3.004, 21.783], [9.039, 3.989, 24.992], [5.563, 6.762, 22.609], [1.575, 7.119, 16.333], [3.788, 1.218, 26.743], [0.287, 6.47, 26.753], [3.79, 10.35, 25.272], [9.695, 1.489, 17.506], [7.288, 6.469, 26.748], [2.039, 3.988, 24.987], [0.255, 7.876, 22.973], [5.825, 2.912, 21.541], [3.768, 2.633, 23.024], [5.437, 1.311, 22.662], [0.291, 3.659, 26.802], [9.429, 0.461, 20.877], [5.538, 7.764, 26.378], [0.287, 10.352, 25.273], [7.258, 4.282, 21.064], [7.287, 3.659, 26.804], [0.172, 5.381, 23.149], [0.287, 8.912, 26.802], [9.036, 1.265, 24.792], [0.517, 2.569, 22.642], [3.948, 4.044, 21.462], [5.272, 7.958, 20.939], [2.018, 4.971, 21.419], [9.187, 1.335, 22.7], [8.994, 6.796, 22.616], [9.038, 7.765, 26.379], [9.039, 6.516, 24.794], [3.79, 6.468, 26.75], [5.538, 2.513, 26.378], [5.536, 1.264, 24.792], [0.288, 1.218, 26.745], [0.154, 4.14, 21.428], [7.286, 8.91, 26.803], [1.976, 7.984, 21.121], [5.536, 6.512, 24.795], [0.293, 0.044, 23.138], [9.038, 2.513, 26.378], [2.037, 7.766, 26.382], [7.089, 9.971, 16.345], [7.333, 5.339, 23.046], [0.289, 5.104, 25.279], [5.539, 9.235, 24.986], [3.789, 5.102, 25.277], [7.289, 1.218, 26.749], [0.378, 9.229, 21.494], [7.289, 5.101, 25.276], [2.037, 6.516, 24.797], [2.038, 2.514, 26.374], [7.29, 10.352, 25.275], [3.788, 3.66, 26.802], [7.858, 0.286, 18.619], [1.016, 5.355, 14.782], [7.057, 5.59, 15.816], [4.075, 6.579, 17.704], [8.83, 10.382, 17.095], [0.133, 4.206, 12.338], [0.546, 2.867, 15.142], [9.37, 8.114, 20.785], [8.309, 4.292, 12.428], [3.616, 4.403, 19.356], [2.821, 5.411, 18.136], [6.644, 8.273, 14.344], [1.517, 0.894, 18.531], [3.837, 5.432, 14.316], [2.304, 8.542, 15.466], [9.536, 6.758, 18.547], [4.042, 8.655, 15.756], [3.029, 0.9, 19.4], [9.054, 8.938, 15.416], [5.812, 3.209, 13.825], [7.33, 0.511, 23.036], [8.499, 3.451, 14.882], [0.098, 3.212, 19.695], [9.008, 0.845, 15.252], [4.895, 4.645, 13.178], [1.548, 10.128, 15.798], [4.097, 1.568, 14.997], [6.02, 7.516, 16.678], [7.18, 9.159, 20.378], [7.722, 3.41, 19.335], [6.163, 5.664, 12.555], [7.71, 9.629, 14.429], [2.369, 4.356, 16.73], [9.836, 9.143, 17.861], [1.38, 6.105, 18.899], [5.248, 0.137, 21.09], [2.289, 1.819, 16.361], [2.939, 2.255, 20.76], [3.756, 7.8, 22.967]]}, "structure_after_r2SCAN": {"cell_angstrom": [10.5, 10.5, 32.0], "elements": "Si O O O O Si Si O O O Si O Si O O Si Si O Si Si O O O O O O O Si O O Si O O O O O O O Si O Si Si O O Si O Si O O O O Si O O O O Si O O O Si O O Si O O Si O O Si Si Si O O O O Hf O O Hf Hf O O O O O Hf O O O O O Hf O O O Hf O O O O O O Hf O O Hf Hf Hf O O O O O Hf O O Hf Hf Hf O O Hf O O Hf O O O O Hf Hf O O Hf O Hf O Hf Hf O Hf Hf O O La O O W O O O La O W O O O W La O W O O O O O O W O O La La O O W O O O O La O O", "tags": "111110100100100011010101010011010011110010011010100100100001111001011011112111211211121112121122212211112122121221111112222221212122112222122222111111111111111111111111111111111111111", "positions_angstrom": [[0.62, 5.19, 11.199], [6.254, 9.384, 11.892], [1.652, 8.222, 11.198], [8.573, 9.604, 12.725], [9.615, 5.647, 14.156], [1.683, 9.349, 5.92], [9.144, 6.945, 9.621], [3.358, 4.165, 8.515], [4.925, 0.256, 5.677], [8.328, 8.131, 10.411], [9.61, 0.079, 6.104], [5.833, 0.377, 8.144], [3.558, 2.282, 11.445], [0.012, 7.313, 8.796], [5.95, 8.423, 5.348], [5.747, 9.278, 8.414], [8.478, 1.768, 10.0], [2.008, 2.278, 11.886], [7.364, 8.308, 6.192], [5.324, 1.562, 13.854], [2.105, 6.207, 7.763], [10.119, 5.126, 16.593], [8.967, 1.576, 5.926], [9.842, 1.929, 13.086], [4.511, 8.769, 7.468], [5.294, 8.685, 9.809], [7.072, 8.589, 7.775], [4.584, 9.181, 5.874], [7.967, 0.22, 10.303], [3.503, 9.997, 11.267], [1.116, 0.447, 8.225], [4.035, 3.89, 11.708], [8.209, 4.13, 6.616], [3.106, 8.949, 5.196], [2.261, 7.601, 14.091], [1.791, 5.915, 12.147], [7.714, 2.834, 10.914], [4.675, 1.5, 12.33], [8.014, 2.541, 6.848], [8.266, 6.064, 8.516], [7.806, 9.446, 11.292], [0.682, 6.831, 7.391], [0.907, 7.991, 6.313], [0.909, 0.118, 12.098], [4.802, 8.985, 11.315], [1.533, 2.036, 8.21], [0.437, 1.706, 11.871], [8.243, 2.182, 8.42], [1.337, 4.889, 9.81], [2.145, 10.183, 7.231], [6.48, 2.259, 6.44], [1.869, 9.815, 11.089], [10.131, 0.107, 7.661], [10.202, 5.732, 6.735], [6.596, 0.605, 14.103], [7.892, 6.78, 6.023], [8.597, 5.654, 6.966], [3.987, 2.076, 7.25], [8.492, 9.428, 5.784], [9.694, 5.993, 10.872], [9.852, 2.258, 14.702], [3.395, 6.451, 10.133], [10.084, 1.772, 10.46], [5.31, 1.259, 6.881], [0.48, 10.253, 5.226], [3.643, 1.993, 9.868], [3.064, 2.584, 8.448], [1.412, 10.283, 9.635], [4.149, 7.694, 12.1], [2.675, 5.5, 9.083], [2.752, 7.093, 11.51], [8.905, 5.055, 15.519], [8.234, 7.475, 18.529], [6.61, 5.026, 20.892], [3.169, 8.872, 24.836], [4.562, 1.447, 17.844], [10.064, 1.707, 19.316], [4.766, 9.407, 19.151], [10.168, 8.872, 24.834], [4.877, 8.807, 21.29], [3.276, 1.091, 22.511], [4.92, 8.545, 26.649], [3.115, -0.352, 21.039], [4.865, -0.325, 22.995], [10.143, 5.145, 20.798], [3.165, 0.899, 24.634], [3.16, 6.261, 22.55], [5.018, 4.968, 22.957], [8.424, 7.507, 22.497], [6.668, 3.62, 24.834], [9.805, 2.582, 21.459], [10.169, 3.623, 24.838], [6.665, 6.398, 22.463], [1.811, 7.035, 16.68], [4.918, 0.852, 26.589], [1.418, 6.105, 26.599], [4.92, 9.984, 25.118], [10.563, 1.188, 17.381], [8.419, 6.103, 26.594], [3.17, 3.623, 24.833], [1.388, 7.523, 22.853], [6.954, 2.557, 21.403], [4.866, 2.286, 22.852], [6.553, 0.969, 22.529], [1.421, 3.294, 26.648], [10.518, 0.054, 20.761], [6.668, 7.399, 26.224], [1.418, 9.986, 25.119], [8.349, 3.957, 20.915], [8.417, 3.294, 26.65], [1.273, 5.006, 22.956], [1.418, 8.547, 26.648], [10.166, 0.9, 24.638], [1.63, 2.24, 22.372], [5.068, 3.67, 21.295], [6.381, 7.614, 20.825], [3.176, 4.574, 21.348], [10.338, 1.004, 22.538], [10.121, 6.421, 22.48], [10.168, 7.4, 26.225], [10.17, 6.151, 24.64], [4.92, 6.103, 26.596], [6.668, 2.148, 26.224], [6.666, 0.898, 24.638], [1.418, 0.853, 26.591], [1.29, 3.849, 21.125], [8.417, 8.545, 26.649], [3.103, 7.612, 20.977], [6.666, 6.146, 24.641], [1.425, -0.294, 22.992], [10.169, 2.148, 26.224], [3.168, 7.4, 26.228], [7.532, 9.904, 16.481], [8.448, 4.95, 22.895], [1.419, 4.738, 25.125], [6.67, 8.87, 24.832], [4.92, 4.737, 25.123], [8.419, 0.852, 26.595], [1.493, 8.856, 21.369], [8.419, 4.735, 25.123], [3.167, 6.151, 24.644], [3.169, 2.148, 26.22], [8.42, 9.986, 25.121], [4.918, 3.294, 26.648], [8.659, 0.178, 18.619], [1.383, 5.305, 14.848], [7.516, 5.687, 15.949], [4.502, 6.402, 17.774], [9.438, 10.233, 16.99], [0.139, 3.945, 12.033], [0.814, 2.812, 15.078], [10.472, 7.749, 20.682], [8.383, 4.228, 12.513], [4.543, 4.025, 19.199], [3.473, 5.042, 18.214], [6.854, 8.263, 14.515], [2.328, 0.261, 18.532], [3.948, 5.277, 14.278], [2.558, 8.359, 15.66], [10.369, 6.59, 18.415], [4.282, 8.488, 15.958], [3.94, 0.515, 19.188], [9.406, 8.991, 15.287], [5.983, 3.178, 13.748], [8.464, 0.183, 22.874], [8.722, 3.445, 14.961], [1.229, 2.761, 19.466], [9.228, 0.898, 15.313], [5.011, 4.578, 13.095], [1.828, 9.98, 15.692], [4.141, 1.62, 14.881], [6.507, 7.518, 16.975], [8.298, 8.924, 20.406], [8.796, 3.191, 19.147], [6.255, 5.656, 12.538], [7.872, 9.652, 14.518], [2.881, 4.165, 16.748], [10.447, 8.952, 17.655], [2.028, 5.503, 19.168], [6.392, -0.237, 21.008], [2.466, 1.671, 16.457], [4.063, 1.836, 20.572], [4.866, 7.456, 22.84]]}, "run_times": ["melt and quench of 2 cells with the learned potential PET-MAD, 64 runs (183 atoms): 2,870 to 6,989 s each on 4 vCPUs (AMD EPYC, Intel Xeon).", "r²SCAN relaxation, 127 runs (183 atoms): 169 to 1,057 s each on 16 vCPUs (AMD EPYC, Intel Xeon).", "HSE06 single point, 3 runs (183 atoms): 567 to 1,254 s each on 16 vCPUs (AMD EPYC, Intel Xeon)."]}